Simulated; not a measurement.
{"formula": "K2PdAt4", "space_group": "P4/mmm", "property": "refractive index and optical absorption", "method": {"name": "r²SCAN+rVV10 by independent particles, moved to HSE06's gap, without excitons, local fields, phonons or spin–orbit coupling", "program": "dft", "known_error": "In our tests on 54 crystals with direct gaps over 1.2 eV, it missed the refractive index measured below the gap by 3% on average, while Abbe numbers were about a quarter too high, and absorption near the edge was often only half the measured."}, "notes": ["The onsets share the error of HSE06's gap. In our tests on nine compounds of Pd, Pt or Ir without moments, none an oxide, fluoride or chloride, HSE06 missed the measured gap by 0.3 eV on average, either way.", "The remaining notes are on the crystal's structure and ground state.", "Nearly all the compounds of At from which the hull is built are copies of like elements' compounds, so a missing competing phase is likelier than usual.", "Spin–orbit coupling, left out unless a result names it, is strong in At. In our r²SCAN tests it raised four astatides' formation energies by 0.2 eV per At atom, lowered KAtF₄'s by as much, and narrowed the astatides' gaps by up to 0.9 eV.", "The ground state's two gaps alone don't show whether spin–orbit coupling has inverted the bands.", "With spin–orbit coupling a gap in r²SCAN+rVV10 is usually too narrow, unless the bands are inverted, so it needn't be nearer the real one than the gap without."], "caution": "Some of these results are doubtful; see the notes after them.", "structure": {"cell": {"a": 8.126, "c": 4.624}, "sites": [["K", "2e", 0, 0.5, 0.5], ["Pd", "1a", 0, 0, 0], ["At", "4j", 0.2375, 0.2375, 0]], "relaxed_in": "r²SCAN+rVV10", "starting_structure": "a guess, made by putting other elements into another crystal's structure, with its cell estimated from like compounds, by learned potentials and a fit to DFT's volumes"}, "values": {"refractive_index_at_long_wavelengths": 2.17, "electronic_permittivity": 4.71, "refractive_index_at_589_nm": 2.53, "refractive_index_at_589_nm_by_polarisation": {"across c": 2.79, "along c": 1.89}, "birefringence_at_long_wavelengths": 0.478, "birefringence_at_589_nm": 0.901, "abbe_number": null, "onset_of_direct_absorption_at_1_per_μm_eV": 2.29, "onset_above_band_gap_eV": 1.37, "onset_of_direct_absorption_at_10_per_μm_eV": 2.48, "direct_absorption_at_589_nm_per_μm": 0.18, "efficiency_of_an_ideal_solar_cell_0.5_μm_thick_by_direct_absorption_percent": 5.5}, "ground_state": {"method": "r²SCAN+rVV10", "program": "dft", "energy_above_hull_meV_per_atom": 60, "magnetic_order": "none"}, "notes_on_the_results": {"notes": ["Every transition is moved up by 0.74 eV, which makes the least direct gap 1.44 eV, as in HSE06. The band gap in HSE06 is 0.92 eV, and without phonons nothing is absorbed between the two.", "The transition across r²SCAN+rVV10's least direct gap, at M, is forbidden or nearly so: its Kane energy 2|p|²/m is under 0.01 eV. The first transition at that point whose mean Kane energy is 1 eV or more lies 1.54 eV higher.", "Direct absorption that is under 1 per μm, but can still matter in a thick piece, begins at the least direct gap of 1.44 eV.", "Some polarisation reaches 1 per μm at 2.26 eV, and at 4.59 eV all of them do, a spread of 2.33 eV. By axis, it is first reached at 2.26 eV across c and 4.59 eV along c.", "Up to 8 eV, the mean ε₂, smoothed by 0.1 eV, has peaks of 5.6 at 2.6 eV and 3.0 at 3.7 eV.", "Light of 589 nm lies above the direct gap, so the index there is the real part of a complex one, which we haven't tested and which can change fast with the wavelength. The mean index rises by 0.8764 from 656 to 486 nm, for an Abbe number of 1.8, which doesn't count, since the crystal absorbs at or near those wavelengths.", "Sunlight (AM1.5G) offers 52.1 mA/cm² above the band gap of 0.92 eV, of which a film 500 nm thick on a mirror, with no reflection at its front, absorbs 10.3 by direct transitions. With only the radiative loss of a perfect absorber with that gap, a film's efficiency would be 5.5%. With so indirect a gap a real film also absorbs with a phonon's help, as silicon does, and could be far more efficient. That is as uncertain as the absorption near the edge.", "The shift exceeds the gap that it corrects, so the strength of the absorption near the edge is uncertain. If p, d or f levels of At form a band edge, spin–orbit coupling mixes them, which can brighten a weak or forbidden transition, though not one that parity forbids, and can shrink the spread between polarisations.", "Spin–orbit coupling, which is left out, narrows the least direct gap by 0.22 eV, and may move the onsets by as much. The absorption at 589 nm could then be much stronger.", "The remaining notes are on the crystal's structure and ground state.", "In r²SCAN+rVV10, a gap as narrow as this crystal's is often half the real one, or less."]}, "run_times": {"this_property": ["HSE06 single point with band energies (7 atoms, 54 k-points, bands at 8 k-points): 42 s on 16 vCPUs (Intel Xeon).", "r²SCAN+rVV10 single point with independent-particle optics, 2 runs (7 atoms, 108 k-points): 40 s (1 k-point for the optics, 19 empty bands) and 7.4 min (56 empty bands, k·p interpolation between the k-points) on 4 vCPUs (Intel Xeon).", "Together these used 43 vCPU-minutes."]}}